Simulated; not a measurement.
{"formula": "NaSrBO3", "space_group": "P2_1/c", "property": "lattice thermal conductivity", "of": {"temperature_K": 600}, "method": {"name": "the phonons' Boltzmann equation with three-phonon, four-phonon and isotope scattering, and wave-like tunnelling between branches, on forces from r²SCAN", "program": "The DFT code, phono3py 4.13 and FourPhonon 1.3, with our own scripts for the force constants", "known_error": "In our tests near 300 K, some in PBEsol, crystals that were too anharmonic for this method or had imaginary modes came out at 0.3 to 4 times the measured value."}, "notes": ["The crystal is taken as perfectly ordered, and any mixing of its elements on one kind of site, as in a solid solution, would usually lower the conductivity, and greatly if their masses differ widely.", "An element's sites are numbered in the order in which the structure lists them.", "Wavevectors q are in the reciprocal axes of the conventional cell.", "The remaining notes are on the crystal's structure and ground state.", "The gap in r²SCAN is typically 20 to 30% too narrow, by our tests."], "caution": "Some of these results are doubtful; see the notes after them.", "values": {"conductivity_W_per_m_K": null}, "structure": {"cell": {"a": 5.32, "b": 9.24, "c": 6.033, "beta": 100.67}, "sites": [["Na", "4e", 0.2432, 0.2415, 0.4648], ["Sr", "4e", 0.2537, 0.5858, 0.2832], ["B", "4e", 0.2523, 0.5808, 0.7612], ["O", "4e", 0.0705, 0.645, 0.8647], ["O", "4e", 0.2275, 0.0607, 0.1882], ["O", "4e", 0.4599, 0.6581, 0.7175]], "relaxed_in": "r²SCAN", "starting_structure": "a calculated one from the Materials Project"}, "ground_state": {"method": "r²SCAN", "program": "dft", "energy_above_hull_meV_per_atom": 0, "magnetic_order": "none"}, "notes_on_the_results": {"notes": ["The conductivity isn't settled, since at 600 K the calculated widths of its phonons are on average 9.0% of their frequencies, and we trust this perturbation theory only up to 8%. Without four-phonon scattering, whose calculated rates are unsure once they are so high, the mean width would be 4.7%. The fitted force constants give no imaginary phonon.", "The solution itself came to 1.15 W/(m K), as a mean over directions. That and the figures below may be far off, and count as no values. In our tests, crystals that were too anharmonic mostly came out at 0.4 to 0.9 times their measured conductivities, but CuI at 4 times. The force constants were fitted to the forces in 70 randomly displaced supercells, with Born charges found by perturbation theory with r²SCAN.", "By direction, the solution came to 1.26 W/(m K) along a, 1.15 along b and 1.13 along c, and its principal values are 0.90, 1.15 and 1.40. The lowest lies 32° from the normal to a and b.", "The heat capacity is 3.00 MJ/(m³ K). In displacements as large as classical thermal motion's, the cubic forces are 21% of the harmonic ones. The strongest bonds set that figure, which says little of a loosely held atom. Over all the modes, most of which carry little heat, the phonons' widths are on average 9.0% of their frequencies, and would be 4.7% without four-phonon scattering. Four-phonon collisions make 27% of the scattering of those that carry the heat.", "Half of the heat is carried by phonons below 70 cm⁻¹, and nine tenths below 283, in a spectrum that reaches 1358 and whose widest gap runs from 936 to 1236. Half is carried by free paths of over 2.8 nm, in modes that hold 0.84% of the heat capacity. Half is carried by phonons that are faster than 2.8 km/s, and half by those that live longer than 1.00 ps. These medians follow whichever modes still carry the heat, so more scattering can raise them.", "By frequency, in steps of 50 cm⁻¹ from zero, the shares of the heat are 32, 36, 9, 5, 4, 5 and 4%, with 4% above 350. By branch, counted from the lowest at each wavevector, the first 6 carry 19, 24, 21, 3, 2 and 1%, and the other 66 together 31%.", "These are the 8 modes with the largest shares of the heat on this mesh of 245 wavevectors, each with its number of equivalent wavevectors, its frequency, speed and lifetime, and their joint share: branch 3 at q = (0, 0, 1/7), ×2, 44 cm⁻¹, 5.4 km/s, 3.3 ps, 3.6%; branch 2 at q = (0, 1/5, 1/7), ×4, 40 cm⁻¹, 3.6 km/s, 4.2 ps, 3.5%; branch 3 at q = (1/7, 0, 0), ×2, 57 cm⁻¹, 6.0 km/s, 1.9 ps, 3.1%; branch 3 at q = (1/7, 1/5, 0), ×4, 72 cm⁻¹, 5.4 km/s, 1.3 ps, 2.7%; branch 2 at q = (0, 1/5, 0), ×2, 29 cm⁻¹, 3.9 km/s, 4.9 ps, 2.5%; branch 3 at q = (0, 1/5, 0), ×2, 43 cm⁻¹, 5.3 km/s, 2.3 ps, 2.2%; branch 2 at q = (1/7, 0, 0), ×2, 34 cm⁻¹, 3.7 km/s, 3.4 ps, 2.1%; branch 2 at q = (0, 0, 1/7), ×2, 25 cm⁻¹, 3.2 km/s, 4.8 ps, 1.9%. The modes nearest Γ also stand for the longer waves that the mesh misses, so their shares, and those of the lowest frequencies, depend on the mesh. The four-phonon rates are sampled at random, so the lifetime and share of a mode that is scattered mostly that way can be far off.", "It would be 22% higher without four-phonon scattering, 1% higher with one isotope of each element, and the same by relaxation times. Tunnelling between modes gives 53% of it, or 0.61 W/(m K), which is left out of the shares of the heat above. Our own correction for the longest sound waves, which phono3py's mesh samples poorly, gives 7% of the conductivity. In grains of 100 nm, whose walls scatter every phonon, it is 1.12 W/(m K), or 97% as much. That includes 0.61 W/(m K) of tunnelling, which was calculated again with the walls' scattering added to the modes' widths. Of the heat in those grains, tunnelling aside, half is carried below 72 cm⁻¹ and nine tenths below 288, and the lowest three branches carry 61%. With tunnelling, the conductivity within such a grain is 1.22 W/(m K) along a, 1.12 along b and 1.09 along c. Tunnelling isn't calculated again for the mean values without four-phonon scattering and with one isotope of each element, but is held at 0.61 W/(m K).", "By the fitted force constants, the lowest optical mode at Γ is 89 cm⁻¹, moving the atoms mostly along c, with 50% of its kinetic energy on Sr, 35% on O (17% on O3) and 13% on Na; and the lowest mode of the waves that double the cell, at q = (0, 1/2, 0), is 46 cm⁻¹, moving the atoms mostly along c, with 51% of its kinetic energy on Sr, 30% on O (11% on O2 and 11% on O3) and 14% on Na. A mode can be low because its atoms are heavy, so these shares needn't show which atom is held most loosely.", "At 600 K its phonons are strongly damped. Heat then also shifts their frequencies, which is left out, and can change the value by a third or more.", "A separate calculation of its harmonic spectrum, by frozen waves, found no imaginary mode at its own wavevectors."]}, "run_times": {"this_property": ["Drawing of randomly displaced supercells: 3 s on 4 vCPUs (AMD EPYC).", "r²SCAN single point, 68 runs: from 8 s (120 atoms, 2 k-points) to 26 s (120 atoms, 4 k-points) on 16 vCPUs (AMD EPYC), summing to 15 min.", "r²SCAN single point, 6 runs (72 atoms, 4 k-points): 17 to 21 s each on 4 vCPUs (AMD EPYC), summing to 1.9 min.", "r²SCAN DFPT permittivity and Born charges with their ground state (24 atoms, 32 k-points, further k-points of its own for the field's response): 69 s on 4 vCPUs (Intel Xeon 6975P-C).", "phono3py and FourPhonon, phonon Boltzmann transport with three-phonon scattering and randomly sampled four-phonon processes, after a fit of force constants to given forces (24 atoms, 245 three-phonon q-points): 5.6 min on 16 vCPUs (Intel Xeon).", "Together these used 5.8 vCPU-hours."]}}